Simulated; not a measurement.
{"formula": "RaIr4S8", "space_group": "C2/m", "property": "refractive index and optical absorption", "method": {"name": "r²SCAN by independent particles, moved to HSE06's gap, without excitons, local fields, phonons or spin–orbit coupling", "program": "dft", "known_error": "In our tests on 54 crystals with direct gaps over 1.2 eV, it missed the refractive index measured below the gap by 3% on average, while Abbe numbers were about a quarter too high, and absorption near the edge was often only half the measured."}, "notes": ["If p, d or f levels of Ir form a band edge, spin–orbit coupling mixes them, which can brighten a weak or forbidden transition, though not one that parity forbids, and can shrink the spread between polarisations.", "The onsets share the error of HSE06's gap. In our tests on nine compounds of Pd, Pt or Ir without moments, none an oxide, fluoride or chloride, HSE06 missed the measured gap by 0.3 eV on average, either way.", "Coordinates of k are in the reciprocal axes of the conventional cell.", "The remaining notes are on the crystal's structure and ground state.", "Nearly all the compounds of Ra from which the hull is built are copies of like elements' compounds, so a missing competing phase is likelier than usual."], "caution": "Some of these results are doubtful; see the notes after them.", "values": {"refractive_index_at_long_wavelengths": 3.34, "electronic_permittivity": 11.2, "refractive_index_at_589_nm": 3.9, "refractive_index_at_589_nm_by_polarisation": {"along b": 3.79, "at 7° from c": 3.8, "nearly perpendicular to the bc plane": 4.1}, "birefringence_at_long_wavelengths": 0.161, "birefringence_at_589_nm": 0.308, "abbe_number": null, "onset_of_direct_absorption_at_1_per_μm_eV": 1.69, "onset_above_band_gap_eV": 0.16, "onset_of_direct_absorption_at_10_per_μm_eV": 2.36, "direct_absorption_at_589_nm_per_μm": 7.3, "efficiency_of_an_ideal_solar_cell_0.5_μm_thick_by_direct_absorption_percent": 25.8}, "structure": {"cell": {"a": 15.448, "b": 3.649, "c": 11.074, "beta": 128.69}, "sites": [["Ra", "2a", 0, 0, 0], ["Ir", "4i", 0.133, 0, 0.4675], ["Ir", "4i", 0.3359, 0, 0.1825], ["S", "4i", 0.0476, 0, 0.758], ["S", "4i", 0.2937, 0, 0.9308], ["S", "4i", 0.3342, 0, 0.6473], ["S", "4i", 0.3936, 0, 0.4278]], "relaxed_in": "r²SCAN", "starting_structure": "a guess, made by putting other elements into another crystal's structure, with its cell estimated from like compounds, by learned potentials and a fit to DFT's volumes"}, "ground_state": {"method": "r²SCAN", "program": "dft", "energy_above_hull_meV_per_atom": 0, "magnetic_order": "none"}, "notes_on_the_results": {"notes": ["Every transition is moved up by 0.56 eV, which makes the least direct gap 1.63 eV, as in HSE06. The band gap in HSE06 is 1.52 eV, and without phonons nothing is absorbed between the two.", "The transition across r²SCAN's least direct gap, at the zone-boundary point k = (0, 0, 0.5), is weak: its Kane energy 2|p|²/m is 0.29 eV, as a mean over polarisations. The first transition at that point whose mean Kane energy is 1 eV or more lies 2.42 eV higher.", "Some polarisation reaches 1 per μm at 1.64 eV, and at 1.97 eV all of them do, a spread of 0.33 eV. The first polarisation lies at 19° from a and the last along b, 90° apart.", "Up to 9 eV, the mean ε₂, smoothed by 0.1 eV, has a peak of 14 at 4.2 eV.", "Light of 589 nm lies above the direct gap, so the index there is the real part of a complex one, which we haven't tested and which can change fast with the wavelength. The mean index rises by 0.4121 from 656 to 486 nm, for an Abbe number of 7.0, which doesn't count, since the crystal absorbs at or near those wavelengths.", "Sunlight (AM1.5G) offers 28.2 mA/cm² above the band gap of 1.52 eV, of which a film 500 nm thick on a mirror, with no reflection at its front, absorbs 22.9 by direct transitions. With only the radiative loss of a perfect absorber with that gap, a film's efficiency would be 25.8%.", "Spin–orbit coupling, which is left out, narrows the least direct gap by 0.08 eV, and may move the onsets by as much.", "The remaining notes are on the crystal's structure and ground state.", "At its size, the gap in r²SCAN is typically 20 to 40% too narrow, by our tests, and can be under half the real one."]}, "run_times": {"this_property": ["HSE06 single point with band energies (13 atoms, 81 k-points, bands at 7 k-points): 26 s on 32 vCPUs (Intel Xeon).", "r²SCAN single point with independent-particle optics, 2 runs (13 atoms, 81 k-points): 28 s (1 k-point for the optics, 44 empty bands) and 9.4 min (74 empty bands, k·p interpolation between the k-points) on 4 vCPUs (Intel Xeon).", "Together these used 54 vCPU-minutes."]}}